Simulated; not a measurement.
{"formula": "C9H11N3O2S", "space_group": "P-1", "property": "electric field gradients and quadrupole couplings", "method": {"name": "r²SCAN+rVV10", "program": "dft", "known_error": "In our tests on 74 crystals, 83 quadrupole couplings of various elements lay typically 10% from the measured ones, and within 25% four times in five, though small ones can be far off."}, "notes": ["The gradients are for atoms at rest. Vzz is the tensor's principal value of largest size. A coupling is the size of eQVzz/h, for the isotope's tabulated quadrupole moment Q (Stone, IAEA, INDC(NDS)-0833, 2021). A site's number counts its element's sites in the structure's order.", "Our tests had no ²H, and no ¹⁴N in a molecule. Where water or a CH₃, NH₃ or NH₄ group turns, a measured coupling is an average, and can be far smaller.", "The remaining notes are on the crystal's structure and ground state.", "In a crystal of molecules, the gap in r²SCAN+rVV10 was typically 35 to 45% narrower than by G₀W₀ in our tests."], "caution": "Some of these results are doubtful; see the notes after them.", "structure": {"cell": {"a": 5.933, "b": 8.365, "c": 10.289, "alpha": 79.1, "beta": 73.94, "gamma": 81.18}, "sites": [["C", "2i", 0.0409, 0.44, 0.2255], ["C", "2i", 0.0522, 0.3584, 0.3545], ["C", "2i", 0.2076, 0.0572, 0.1618], ["C", "2i", 0.202, 0.5501, 0.1529], ["C", "2i", 0.2283, 0.3834, 0.4127], ["C", "2i", 0.3451, 0.9607, 0.3691], ["C", "2i", 0.3816, 0.5756, 0.21], ["C", "2i", 0.3922, 0.4905, 0.34], ["C", "2i", 0.4416, 0.3162, 0.8599], ["H", "2i", 0.076, 0.7265, 0.5904], ["H", "2i", 0.0915, 0.5823, 0.8214], ["H", "2i", 0.1215, 0.1535, 0.9828], ["H", "2i", 0.1215, 0.2398, 0.5856], ["H", "2i", 0.1906, 0.0156, 0.4382], ["H", "2i", 0.3125, 0.6992, 0.992], ["H", "2i", 0.3289, 0.8307, 0.3766], ["H", "2i", 0.308, 0.3073, 0.8074], ["H", "2i", 0.5023, 0.9721, 0.3996], ["H", "2i", 0.4691, 0.4899, 0.6165], ["H", "2i", 0.5246, 0.0924, 0.182], ["O", "2i", 0.1815, 0.6307, 0.0287], ["O", "2i", 0.2506, 0.3057, 0.5379], ["N", "2i", 0.2499, 0.1421, 0.0336], ["N", "2i", 0.3713, 0.0437, 0.23], ["N", "2i", 0.4341, 0.2335, 0.9806], ["S", "2i", 0.0515, 0.0253, 0.7732]], "relaxed_in": "r²SCAN+rVV10", "starting_structure": "a measured one from the Crystallography Open Database"}, "values": {"sites": {"C1": {"Vzz_1e21_V_per_m2": 2.22, "asymmetry": 0.16}, "C2": {"Vzz_1e21_V_per_m2": 2.12, "asymmetry": 0.26}, "C3": {"Vzz_1e21_V_per_m2": 2.17, "asymmetry": 0.68}, "C4": {"Vzz_1e21_V_per_m2": -3.2, "asymmetry": 0.22}, "C5": {"Vzz_1e21_V_per_m2": -3.28, "asymmetry": 0.26}, "C6": {"Vzz_1e21_V_per_m2": 3.41, "asymmetry": 0.11}, "C7": {"Vzz_1e21_V_per_m2": 1.61, "asymmetry": 0.53}, "C8": {"Vzz_1e21_V_per_m2": 2.01, "asymmetry": 0.14}, "C9": {"Vzz_1e21_V_per_m2": 2.53, "asymmetry": 0.55}, "H1": {"Vzz_1e21_V_per_m2": 2.88, "asymmetry": 0.08, "isotope": "2H", "quadrupole_coupling_size_MHz": 0.199, "highest_NQR_line_MHz": 0.153}, "H2": {"Vzz_1e21_V_per_m2": 2.84, "asymmetry": 0.06, "isotope": "2H", "quadrupole_coupling_size_MHz": 0.196, "highest_NQR_line_MHz": 0.15}, "H3": {"Vzz_1e21_V_per_m2": 3.22, "asymmetry": 0.24, "isotope": "2H", "quadrupole_coupling_size_MHz": 0.222, "highest_NQR_line_MHz": 0.18}, "H4": {"Vzz_1e21_V_per_m2": 3.76, "asymmetry": 0.14, "isotope": "2H", "quadrupole_coupling_size_MHz": 0.26, "highest_NQR_line_MHz": 0.204}, "H5": {"Vzz_1e21_V_per_m2": 2.76, "asymmetry": 0.07, "isotope": "2H", "quadrupole_coupling_size_MHz": 0.191, "highest_NQR_line_MHz": 0.146}, "H6": {"Vzz_1e21_V_per_m2": 3.24, "asymmetry": 0.19, "isotope": "2H", "quadrupole_coupling_size_MHz": 0.224, "highest_NQR_line_MHz": 0.179}, "H7": {"Vzz_1e21_V_per_m2": 2.72, "asymmetry": 0.08, "isotope": "2H", "quadrupole_coupling_size_MHz": 0.188, "highest_NQR_line_MHz": 0.145}, "H8": {"Vzz_1e21_V_per_m2": 2.6, "asymmetry": 0.1, "isotope": "2H", "quadrupole_coupling_size_MHz": 0.18, "highest_NQR_line_MHz": 0.139}, "H9": {"Vzz_1e21_V_per_m2": 2.79, "asymmetry": 0.08, "isotope": "2H", "quadrupole_coupling_size_MHz": 0.193, "highest_NQR_line_MHz": 0.149}, "H10": {"Vzz_1e21_V_per_m2": 2.81, "asymmetry": 0.09, "isotope": "2H", "quadrupole_coupling_size_MHz": 0.194, "highest_NQR_line_MHz": 0.15}, "H11": {"Vzz_1e21_V_per_m2": 3.5, "asymmetry": 0.18, "isotope": "2H", "quadrupole_coupling_size_MHz": 0.242, "highest_NQR_line_MHz": 0.192}, "O1": {"Vzz_1e21_V_per_m2": 14.4, "asymmetry": 0.68, "isotope": "17O", "quadrupole_coupling_size_MHz": 8.9, "highest_NQR_line_MHz": 2.48}, "O2": {"Vzz_1e21_V_per_m2": 15.8, "asymmetry": 0.81, "isotope": "17O", "quadrupole_coupling_size_MHz": 9.77, "highest_NQR_line_MHz": 2.67}, "N1": {"Vzz_1e21_V_per_m2": -9.62, "asymmetry": 0.57, "Vzz_axis": "at 86° to the line to its nearest atom, an H", "isotope": "14N", "quadrupole_coupling_size_MHz": 4.76, "highest_NQR_line_MHz": 4.25}, "N2": {"Vzz_1e21_V_per_m2": -8.18, "asymmetry": 0.22, "Vzz_axis": "at 90° to the line to its nearest atom, an H", "isotope": "14N", "quadrupole_coupling_size_MHz": 4.04, "highest_NQR_line_MHz": 3.26}, "N3": {"Vzz_1e21_V_per_m2": -9.02, "asymmetry": 0.66, "Vzz_axis": "at 41° to its shortest bond (to C)", "isotope": "14N", "quadrupole_coupling_size_MHz": 4.46, "highest_NQR_line_MHz": 4.08}, "S": {"Vzz_1e21_V_per_m2": 21.2, "asymmetry": 0.5, "isotope": "33S", "quadrupole_coupling_size_MHz": 35.6, "highest_NQR_line_MHz": 18.5}}}, "ground_state": {"method": "r²SCAN+rVV10", "program": "dft", "energy_above_hull_meV_per_atom": 226, "magnetic_order": "none"}, "notes_on_the_results": {"notes": ["By Löwdin's projections, N1's p orbital along the axis of Vzz holds 1.59 electrons, and the two across it 1.17 each on average; N2's p orbital along the axis of Vzz holds 1.60 electrons, and the two across it 1.23 each on average; N3's p orbital along the axis of Vzz holds 1.53 electrons, and the two across it 1.13 each on average. These counts move charge from anions to cations, so they compare only between sites with like neighbours, and to about 0.03 electron. In our tests such counts followed large changes of a gradient, but not always those of about 10%.", "Where the asymmetry is near 1, Vzz's sign and axis say little."]}, "run_times": {"this_property": ["r²SCAN+rVV10 single point with electric field gradients (52 atoms, 84 k-points): 11 s on 16 vCPUs (AMD EPYC).", "r²SCAN+rVV10 single point (52 atoms, 84 k-points): 16 s on 16 vCPUs (AMD EPYC).", "Together these used 7.2 vCPU-minutes."]}}